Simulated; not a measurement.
{"formula": "Sr2UNpS6", "space_group": "P2_1/c", "property": "Mössbauer parameters", "of": {"nucleus": "237Np"}, "method": {"name": "r²SCAN+rVV10", "program": "dft", "known_error": "In our tests its isomer shifts missed 6 measured ones by 6 mm/s on average, of a range of 92."}, "notes": ["The parameters are for atoms at rest. They are calculated with harder PAW data than usual. Velocities are for the γ ray of 59.54 keV. The coupling is eQVzz, for the ground level's tabulated quadrupole moment Q of +3886 mb (Stone, IAEA, INDC(NDS)-0833, 2021).", "The isomer shift is against NpAl₂, from the density at the nucleus by a straight line that is fitted to the measured shifts of 6 sites. So few sites, of which only one is in a metal, make the known error itself unsure. The one of Np(VI) was missed by 16 mm/s when it was left out of the fit. We haven't compared this nucleus's calculated couplings with measured ones.", "Spin–orbit coupling is left out, which can move the gradients at and beside U and Np. In our tests it moved some heavy elements' by next to nothing, and Bi's in Bi₂Se₃ by over half.", "The gradients are those of the magnetic state, whose order, uneven filling of the orbitals or slight distortion can give a site a gradient or an asymmetry that the structure's symmetry forbids.", "The remaining notes are on the crystal's structure and ground state.", "A partly filled 5f shell has several states in r²SCAN, and a calculation can end in one that is up to 0.1 eV per atom above the lowest, with another gap and another ranking of the magnetic orders.", "The ground state's moments on uranium and neptunium are the spins alone, without the orbital moments that spin–orbit coupling brings. The real moments on uranium and neptunium, and their order, may be quite different, or they may vanish.", "r²SCAN puts the filled 5f levels of uranium and neptunium too high and the empty ones too low, so the real gap may be much wider than r²SCAN's.", "r²SCAN+rVV10 can choose the wrong magnetic order, or give one to a crystal that really has none."], "values": {"sites": {"Np": {"isomer_shift_mm_per_s": -4, "quadrupole_coupling_mm_per_s": null}}}, "structure": {"cell": {"a": 6.912, "b": 7.464, "c": 12.26, "beta": 124.25}, "sites": [["Sr", "4e", 0.2216, 0.0819, 0.7493], ["U", "2a", 0, 0, 0], ["Np", "2d", 0.5, 0, 0.5], ["S", "4e", 0.1259, 0.1927, 0.4389], ["S", "4e", 0.2516, 0.6934, 0.4381], ["S", "4e", 0.3689, 0.0404, 0.25]], "relaxed_in": "r²SCAN+rVV10", "starting_structure": "a calculated one from the Alexandria database"}, "ground_state": {"method": "r²SCAN+rVV10", "program": "dft", "energy_above_hull_meV_per_atom": 39, "magnetic_order": "ferromagnetic"}, "notes_on_the_results": {"notes": ["At Np the calculation gives a quadrupole coupling eQVzz of −12.14 mm/s, from Vzz = −6.21 at 38° to its shortest bond (to S) and η = 0.54, with Vzz in 10²¹ V/m².", "No quadrupole coupling is given as a value, since the f shell may be partly filled, and this calculation can't be relied on for which of its orbitals are filled.", "No hyperfine field is given, since at Np it usually comes mostly from the 5f electrons' orbital moment, which needs spin–orbit coupling."]}, "run_times": {"this_property": ["r²SCAN+rVV10 single point with electric field gradients, with its SCF unconverged (20 atoms, 72 k-points, spin-polarised, 800 eV cutoff): 16 min on 16 vCPUs (Intel Xeon).", "r²SCAN+rVV10 single point with electric field gradients (20 atoms, 72 k-points, spin-polarised, 800 eV cutoff): 13 min on 32 vCPUs (AMD EPYC).", "Together these used 11 vCPU-hours."]}}